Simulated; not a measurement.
{"formula": "Sc3HfNi2", "space_group": "Pmc2_1", "property": "Bader charges", "method": {"name": "r²SCAN, with Bader's analysis of the density", "program": "our DFT code", "known_error": "In our tests on over 100 crystals, our DFT code's and VASP's mean charges of an element differed by 0.01 e in the median, and by about 0.3 e at most, in perchlorates, where our DFT code's match a calculation with all the electrons."}, "notes": ["Sites are numbered by element in the order of the structure's list, and are given only where an element's atoms differ by 0.05 e or more.", "A Bader charge is not an oxidation state: in a salt it's usually smaller, and in an alloy it also counts how the atoms share the space.", "Our own script averages the atoms' charges, and gives any maximum of the density on a bond between two like atoms of a non-metal or metalloid to those atoms.", "Electrons between the atoms, as in an electride, count as an atom's unless the density has a maximum there.", "The values leave out spin–orbit coupling."], "values": {"mean_charges_e": {"Sc": 1.33, "Hf": 0.95, "Ni": -2.47}, "charges_of_unlike_sites_e": {"Ni1": -2.42, "Ni2": -2.53}, "mean_basin_volumes_Å3": {"Sc": 12.5, "Hf": 18.7, "Ni": 27.1}}, "structure": {"cell": {"a": 4.464, "b": 7.939, "c": 6.226}, "sites": [["Sc", "2a", 0, 0.0823, 0], ["Sc", "2a", 0, 0.3309, 0.371], ["Sc", "2b", 0.5, 0.1631, 0.66], ["Hf", "2b", 0.5, 0.4247, 0.0283], ["Ni", "2a", 0, 0.351, 0.7852], ["Ni", "2b", 0.5, 0.1631, 0.2501]], "relaxed_in": "r²SCAN", "starting_structure": "a calculated one from the Alexandria database"}, "ground_state": {"method": "r²SCAN", "program": "our DFT code", "energy_above_hull_meV_per_atom": 27, "magnetic_order": "none"}, "notes_on_the_results": {"notes": ["The remaining notes are on the crystal's structure and ground state.", "Another structure of this formula, one built by analogy with a form of Mg₃TiNi₂, in space group Fd-3m, lies 19 meV per atom below the crystal."]}, "run_times": {"this_property": ["Our DFT code, r²SCAN single point with Bader charges (12 atoms, 420 k-points): 35 s on 16 vCPUs (Intel Xeon)."]}}